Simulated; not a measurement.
{"property": "hyperfine couplings of a paramagnetic defect, as ESR and ENDOR would see them", "host": "β-Si₃N₄", "formula": "Si3N4", "defect": "Al on a site of Si next to an interstitial H", "symbol": "Al_Si–H_i", "charge": -1, "spin_S": "1/2", "method": "Every coupling is calculated by DFT, and not measured, in the plane-wave PAW program VASP 6.6.1 (a patched build), with the tensors as in Szász, Hornos, Marsman and Gali (Phys. Rev. B 88, 075202). Each is under its method's name: the screened hybrid HSE06; DD-PBE0, an unscreened hybrid with a share of 1/ε∞ = 0.248 of exact exchange (with ε∞ from r²SCAN in our DFT code); the meta-GGA r²SCAN; or the GGA PBEsol. With less exact exchange a trapped carrier tends to spread further. The cell has 168 sites, on r²SCAN's lattice from our DFT code, with the Γ point alone, a cutoff of 400 eV and the PAW files Al_GW, H, N and Si_GW. The starting structure and the spin came from an earlier search over sites, shapes and spins, in r²SCAN and HSE06 in our DFT code. HSE06 relaxed it at that spin, aiming at forces under 0.05 eV/Å. Each method was then made self-consistent at that one structure and spin, from HSE06's orbitals. The contact term includes VASP's perturbative term for the core's polarisation at N, which VASP finds with a GGA's potential in every method. It leaves out the frozen core's polarisation at Al and Si. The calculation is scalar-relativistic, with no spin–orbit coupling, and so has no g shift and no orbital term. It has no vibrations either. Nuclear spins, moments and abundances are from EasySpin's table, after Stone (IAEA INDC(NDS)-0658 and 0650).", "lab_check": "For nuclei other than transition-metal guests' own, the method passed its check against 73 measured couplings of 45 centres: HSE06's median error in a coupling's size was 7%, with 65 within 30%. DD-PBE0's was 7%, r²SCAN's 10% and PBEsol's 19%. HSE06's median error in 16 measured quadrupole couplings' sizes was 8%, and 58 of 71 centres had the point group of their source's model. Signs weren't checked, and many of the measured values were read from abstracts or from others' tables. Another 8 measured centres have no finished calculation.", "known_error": "In tests in HSE06 on a few centres, the largest coupling of the atom with the most spin changed by up to 7% in a cell twice as large (5 centres, in SiC, AlN, Si₃N₄ and HfO₂), by up to 3% with a higher cutoff and finer grids (9 centres), and by under 1% when relaxed further (10). In the first two of those tests, weaker couplings changed by up to 11% and 6%. All of those were at the Γ point. For five more centres in smaller cells of InGaZnO₄, In₂O₃ and ZnO, three of them at a mean-value point, the higher cutoff and finer grids changed none by over 4%. In narrower gaps the spin reaches further, and the errors are larger: for Se⁺ in Si, in PBEsol, 512 sites on a mesh changed the nearest Si's coupling by about 20%, and a weaker one by over a factor of two. Each PAW file was tested on a few small radicals or free ions, against all-electron X2C in PySCF in the same functional, with the coupling's operator by our own code. Each isotope below has VASP's error in a for the worst test with s-like spin, and for the worst with pure p or d spin, whose a comes from polarisation alone, where there was such a test. Those errors are percentages of the all-electron HSE06 value, and a positive one lies on the side away from zero. With p or d spin, much of r²SCAN's and PBEsol's difference from HSE06 in a is this error in the core's treatment, so b and the atoms' spins compare the functionals more fairly. The field gradients weren't tested in that way. Quadrupole couplings of B, Zn, Ga, Ge and In may be somewhat off. Searching 61 defects again, with three times the random moves, found a lower state at 7 of their 183 stable charges (4%).", "definitions": "Couplings are for H = S·A·I, with the state's whole spin S, and include the sign of the isotope's magnetic moment. The isotropic part a is the contact term. The axial part b is half of the dipolar principal value of largest size, so an axial tensor has a + 2b along its axis and a − b across it. At g = 2, 28.0 MHz splits a line by 1 mT. Vzz is the electric field gradient's principal value of largest size, and η is |Vxx − Vyy|/|Vzz|. In the methods other than HSE06, b and Vzz are from the principal values whose axes lie nearest to HSE06's. An atom's spin is the net spin, in electrons, of all the space that is nearer to it than to any other atom, so a vacancy's is shared among its neighbours. The parts by angular momentum are those within its PAW sphere, which misses much of a diffuse orbital and can take in some of a neighbour's. Places are in Å from the defect's middle. They and the axes are in the Cartesian frame of the primitive cell below. A small v is a vacancy.", "notes": ["In the search this charge was never the lowest, at any Fermi level in the gap, so it would be seen only out of equilibrium, as after light or irradiation.", "The quadrupole coupling of Al may be somewhat too small, through its PAW file."], "structure_in_HSE06": {"in_words": "One H lies between the sites, with 5 N at 2.37 to 2.80 Å, 1 Al at 2.59 Å and 2 Si at 2.71 to 2.74 Å. One Al lies on a 4-fold site of Si, with 4 N at 1.83 to 1.84 Å. Those two atoms are 2.59 Å apart.", "atoms_as_element_x_y_z_spin": ["H 1.05 0.75 0.00 0.80", "Al -1.05 -0.75 0.00 0.00", "N -2.74 -1.44 0.00 0.00", "N -0.19 -1.22 1.55 0.01", "N -0.19 -1.22 -1.54 0.01", "N -1.29 1.07 0.00 0.06"]}, "spin_on_all_atoms_by_element": {"HSE06": {"Al": 0.0, "H": 0.8, "N": 0.2, "Si": 0.0}, "DD-PBE0": {"Al": 0.0, "H": 0.8, "N": 0.2, "Si": 0.0}, "r²SCAN": {"Al": 0.0, "H": 0.78, "N": 0.22, "Si": 0.0}, "PBEsol": {"Al": 0.0, "H": 0.75, "N": 0.24, "Si": 0.01}}, "isotopes": {"¹H": {"I": "1/2", "γ/2π_MHz/T": 42.577, "natural_abundance_percent": 99.9885, "tests_on_radicals": {"with s-like spin": {"all_electron_a_in_HSE06_MHz": 1440, "VASP's_error_percent": {"HSE06": 0, "r²SCAN": 1, "PBEsol": 0}}}}, "²⁷Al": {"I": "5/2", "γ/2π_MHz/T": 11.103, "Q_barn": 0.1466, "natural_abundance_percent": 100.0, "tests_on_radicals": {"with s-like spin": {"all_electron_a_in_HSE06_MHz": 640, "VASP's_error_percent": {"HSE06": -1, "r²SCAN": -5, "PBEsol": 0}}, "with pure p spin": {"all_electron_a_in_HSE06_MHz": -118, "VASP's_error_percent": {"HSE06": 4, "r²SCAN": 11, "PBEsol": -4}}, "VASP's_error_in_b_in_HSE06_percent": 0}}, "¹⁴N": {"I": "1", "γ/2π_MHz/T": 3.078, "Q_barn": 0.02044, "natural_abundance_percent": 99.632, "tests_on_radicals": {"with s-like spin": {"all_electron_a_in_HSE06_MHz": 127, "VASP's_error_percent": {"HSE06": 2, "r²SCAN": 13, "PBEsol": 5}}, "with pure p spin": {"all_electron_a_in_HSE06_MHz": 26.2, "VASP's_error_percent": {"HSE06": 6, "r²SCAN": 67, "PBEsol": 22}}, "VASP's_error_in_b_in_HSE06_percent": 3}}, "²⁹Si": {"I": "1/2", "γ/2π_MHz/T": -8.465, "natural_abundance_percent": 4.6832, "tests_on_radicals": {"with s-like spin": {"all_electron_a_in_HSE06_MHz": -416, "VASP's_error_percent": {"HSE06": 1, "r²SCAN": -5, "PBEsol": 2}}, "with pure p spin": {"all_electron_a_in_HSE06_MHz": -145, "VASP's_error_percent": {"HSE06": 3, "r²SCAN": -15, "PBEsol": 8}}, "VASP's_error_in_b_in_HSE06_percent": -1}}}, "about_the_shells": "No symmetry was imposed on the runs. The approximate point group has those of the crystal's operations that keep the nearby atoms within 0.07 Å (0.2 Å in a flexible network, if its bonds match), and the main spins and their couplings within 15%, in HSE06 or on a mesh if one was run. Spins and tensors are averaged over it, since the supercell and its k-point often have less symmetry than the defect. Where they split like nuclei by more than that, the group found is too low. A shell is the nuclei of one element that lie about as far from the defect's middle and whose principal values match within about 5% of the largest, by symmetry or by chance. Its values are their mean, and its place, neighbours and axis are those of one of them. Only the defect's own atoms, those with the most spin and the most strongly coupled are given, and none that lies nearly as close to the defect's image in the next cell. The values are for one frozen structure, whose spin can be gathered on fewer atoms than ESR finds. A real centre that hops or tunnels between like distortions shows their average, and one on another of the host's sites may differ.", "approximate_point_group": "Cs", "shells": [{"nucleus": "¹H", "count": 1, "role": "the defect's own and the one with the most spin in HSE06", "place_Å": "1.05 0.75 0.00", "neighbours": "3 N at 2.37 to 2.51 Å, 1 Al at 2.59 Å and 1 Si at 2.71 Å", "spin_on_each_atom": {"HSE06": 0.802, "DD-PBE0": 0.801, "r²SCAN": 0.781, "PBEsol": 0.751}, "spin_in_its_sphere_in_HSE06": {"s": 0.363}, "isotropic_a_MHz": {"HSE06": 1357, "DD-PBE0": 1356, "r²SCAN": 1355, "PBEsol": 1227}, "axial_b_MHz": {"HSE06": 1.19, "DD-PBE0": 1.19, "r²SCAN": 1.2, "PBEsol": 1.0}, "principal_values_in_HSE06_MHz": [1359, 1357, 1354]}, {"nucleus": "²⁷Al", "count": 1, "role": "the defect's own", "place_Å": "-1.05 -0.75 0.00", "from_the_nearest_atom_with_the_most_spin_Å": 2.59, "neighbours": "4 N at 1.83 to 1.84 Å", "spin_on_each_atom": {"HSE06": -0.002, "DD-PBE0": -0.002, "r²SCAN": -0.002, "PBEsol": 0.0}, "spin_in_its_sphere_in_HSE06": {"p": -0.001}, "isotropic_a_MHz": {"HSE06": -1.15, "DD-PBE0": -1.15, "r²SCAN": -0.45, "PBEsol": -0.39}, "axial_b_MHz": {"HSE06": 0.55, "DD-PBE0": 0.55, "r²SCAN": 0.52, "PBEsol": 0.58}, "principal_values_in_HSE06_MHz": [-1.9, -1.49, -0.05], "axis_of_b_in_HSE06": "0.76 0.65 0.00", "quadrupole_coupling_eQVzz/h_MHz": {"HSE06": 2.67, "DD-PBE0": 2.68, "r²SCAN": 2.6, "PBEsol": 2.63}, "η_in_HSE06": 0.38}, {"nucleus": "¹⁴N", "count": 1, "place_Å": "-1.29 1.07 0.00", "from_the_nearest_atom_with_the_most_spin_Å": 2.37, "neighbours": "2 Si at 1.70 Å and 1 Al at 1.84 Å", "spin_on_each_atom": {"HSE06": 0.062, "DD-PBE0": 0.062, "r²SCAN": 0.07, "PBEsol": 0.072}, "spin_in_its_sphere_in_HSE06": {"s": 0.004, "p": 0.044}, "isotropic_a_MHz": {"HSE06": 8.66, "DD-PBE0": 8.63, "r²SCAN": 10.6, "PBEsol": 7.27}, "core's_part_of_a_in_HSE06_MHz": -3.44, "axial_b_MHz": {"HSE06": 3.71, "DD-PBE0": 3.72, "r²SCAN": 4.23, "PBEsol": 4.03}, "principal_values_in_HSE06_MHz": [16.1, 4.98, 4.93], "axis_of_b_in_HSE06": "0.99 -0.14 0.00", "quadrupole_coupling_eQVzz/h_MHz": {"HSE06": -1.57, "DD-PBE0": -1.58, "r²SCAN": -1.48, "PBEsol": -1.37}, "η_in_HSE06": 0.94}, {"nucleus": "¹⁴N", "count": 1, "place_Å": "2.18 -1.43 0.00", "from_the_nearest_atom_with_the_most_spin_Å": 2.46, "neighbours": "3 Si at 1.73 to 1.75 Å", "spin_on_each_atom": {"HSE06": 0.04, "DD-PBE0": 0.041, "r²SCAN": 0.044, "PBEsol": 0.047}, "spin_in_its_sphere_in_HSE06": {"s": 0.002, "p": 0.029}, "isotropic_a_MHz": {"HSE06": 4.55, "DD-PBE0": 4.53, "r²SCAN": 5.72, "PBEsol": 3.64}, "core's_part_of_a_in_HSE06_MHz": -2.31, "axial_b_MHz": {"HSE06": 2.54, "DD-PBE0": 2.55, "r²SCAN": 2.83, "PBEsol": 2.71}, "principal_values_in_HSE06_MHz": [9.63, 2.02, 2.0], "axis_of_b_in_HSE06": "-0.47 0.88 0.00", "quadrupole_coupling_eQVzz/h_MHz": {"HSE06": -2.33, "DD-PBE0": -2.33, "r²SCAN": -2.27, "PBEsol": -2.12}, "η_in_HSE06": 0.15}, {"nucleus": "¹⁴N", "count": 1, "place_Å": "2.53 2.78 0.00", "from_the_nearest_atom_with_the_most_spin_Å": 2.51, "neighbours": "3 Si at 1.74 Å", "spin_on_each_atom": {"HSE06": 0.036, "DD-PBE0": 0.036, "r²SCAN": 0.039, "PBEsol": 0.041}, "spin_in_its_sphere_in_HSE06": {"s": 0.002, "p": 0.025}, "isotropic_a_MHz": {"HSE06": 4.41, "DD-PBE0": 4.39, "r²SCAN": 5.49, "PBEsol": 3.71}, "core's_part_of_a_in_HSE06_MHz": -2.01, "axial_b_MHz": {"HSE06": 2.25, "DD-PBE0": 2.26, "r²SCAN": 2.5, "PBEsol": 2.4}, "principal_values_in_HSE06_MHz": [8.91, 2.18, 2.16], "axis_of_b_in_HSE06": "0.55 0.84 0.00", "quadrupole_coupling_eQVzz/h_MHz": {"HSE06": -2.36, "DD-PBE0": -2.36, "r²SCAN": -2.3, "PBEsol": -2.17}, "η_in_HSE06": 0.08}, {"nucleus": "²⁹Si", "count": 1, "place_Å": "3.55 -0.38 0.00", "from_the_nearest_atom_with_the_most_spin_Å": 2.74, "neighbours": "4 N at 1.73 to 1.74 Å", "spin_on_each_atom": {"HSE06": -0.001, "DD-PBE0": -0.001, "r²SCAN": -0.001, "PBEsol": 0.0}, "spin_in_its_sphere_in_HSE06": {"p": -0.001, "d": -0.001}, "isotropic_a_MHz": {"HSE06": -2.11, "DD-PBE0": -2.14, "r²SCAN": -2.65, "PBEsol": -2.02}, "axial_b_MHz": {"HSE06": -0.48, "DD-PBE0": -0.48, "r²SCAN": -0.49, "PBEsol": -0.49}, "principal_values_in_HSE06_MHz": [-3.06, -1.69, -1.57], "axis_of_b_in_HSE06": "0.97 -0.26 0.00"}, {"nucleus": "²⁹Si", "count": 1, "place_Å": "0.92 3.46 0.00", "from_the_nearest_atom_with_the_most_spin_Å": 2.71, "neighbours": "4 N at 1.73 to 1.74 Å", "spin_on_each_atom": {"HSE06": -0.001, "DD-PBE0": -0.001, "r²SCAN": -0.001, "PBEsol": 0.0}, "spin_in_its_sphere_in_HSE06": {"p": -0.001}, "isotropic_a_MHz": {"HSE06": -1.8, "DD-PBE0": -1.82, "r²SCAN": -2.3, "PBEsol": -1.68}, "axial_b_MHz": {"HSE06": -0.46, "DD-PBE0": -0.46, "r²SCAN": -0.46, "PBEsol": -0.46}, "principal_values_in_HSE06_MHz": [-2.71, -1.44, -1.24], "axis_of_b_in_HSE06": "-0.18 0.98 0.00"}, {"nucleus": "²⁹Si", "count": 2, "place_Å": "-1.29 1.95 1.45", "from_the_nearest_atom_with_the_most_spin_Å": 3.0, "neighbours": "4 N at 1.70 to 1.75 Å", "spin_on_each_atom": {"HSE06": 0.0, "DD-PBE0": 0.0, "r²SCAN": 0.001, "PBEsol": 0.002}, "isotropic_a_MHz": {"HSE06": 1.26, "DD-PBE0": 1.26, "r²SCAN": 1.64, "PBEsol": 1.24}, "axial_b_MHz": {"HSE06": -0.63, "DD-PBE0": -0.63, "r²SCAN": -0.68, "PBEsol": -0.68}, "principal_values_in_HSE06_MHz": [2.04, 1.75, 0.0], "axis_of_b_in_HSE06": "0.91 -0.17 -0.39"}], "agreement_between_methods": {"about": "Each is against HSE06. The overlap is 1 − Σ|s − s′|/Σ(|s| + |s′|) over all atoms, and is 1 where their spins are the same. The counts and the mean are over the shells above that have a principal value of 5 MHz or more in HSE06, and the mean is of the changes' sizes, in the principal value whose axis lies nearest to that of HSE06's largest. DD-PBE0 has nearly HSE06's share of exact exchange in this host, so their agreement is little test.", "DD-PBE0": {"overlap_of_the_atoms'_spins": 1.0, "shells_with_the_same_sign_of_a": "4 of 4", "same_strongest_shell": true, "mean_change_in_the_largest_principal_value_percent": 0}, "r²SCAN": {"overlap_of_the_atoms'_spins": 0.98, "shells_with_the_same_sign_of_a": "4 of 4", "same_strongest_shell": true, "mean_change_in_the_largest_principal_value_percent": 14}, "PBEsol": {"overlap_of_the_atoms'_spins": 0.95, "shells_with_the_same_sign_of_a": "4 of 4", "same_strongest_shell": true, "mean_change_in_the_largest_principal_value_percent": 6}}, "host_crystal": {"space_group": "P6_3/m", "primitive_cell_Å": ["0.0000 0.0000 -2.9061", "3.8027 -6.5865 0.0000", "-7.6055 0.0000 0.0000"], "supercell_matrix": [[0, 2, 1], [0, 1, -1], [-4, -1, 0]], "nearest_image_Å": 13.2}, "run_times": ["a rough start in PBEsol or PBEsol+U, an HSE06 relaxation, and the couplings in HSE06 and then in the three other methods, in VASP (169 atoms): 3,582 s on 16 vCPUs (AMD EPYC)."]}